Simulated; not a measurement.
{"formula": "AlP3N3HBr4Cl6", "space_group": "P-1", "property": "electric field gradients and quadrupole couplings", "method": {"name": "r²SCAN+rVV10", "program": "dft", "known_error": "In our tests on 74 crystals, 83 quadrupole couplings of various elements lay typically 10% from the measured ones, and within 25% four times in five, though small ones can be far off."}, "notes": ["The gradients are for atoms at rest. Vzz is the tensor's principal value of largest size. A coupling is the size of eQVzz/h, for the isotope's tabulated quadrupole moment Q (Stone, IAEA, INDC(NDS)-0833, 2021). A site's number counts its element's sites in the structure's order.", "Our tests had no ²H, and no ¹⁴N in a molecule. Where water or a CH₃, NH₃ or NH₄ group turns, a measured coupling is an average, and can be far smaller.", "The remaining notes are on the crystal's structure and ground state.", "In a crystal of molecules, the gap in r²SCAN+rVV10 was typically 35 to 45% narrower than by G₀W₀ in our tests."], "caution": "The crystal's structure or ground state is in some doubt; see the notes after the results.", "structure": {"cell": {"a": 7.617, "b": 9.842, "c": 12.335, "alpha": 84.59, "beta": 85.08, "gamma": 73.24}, "sites": [["Al", "2i", 0.1982, 0.2483, 0.1743], ["P", "2i", 0.1395, 0.2451, 0.6849], ["P", "2i", 0.4044, 0.3533, 0.7846], ["P", "2i", 0.4832, 0.2356, 0.582], ["N", "2i", 0.1998, 0.3255, 0.7821], ["N", "2i", 0.3031, 0.1845, 0.6023], ["N", "2i", 0.4804, 0.6753, 0.3259], ["H", "2i", 0.0967, 0.3744, 0.8377], ["Br", "2i", 0.029, 0.2573, 0.3394], ["Br", "2i", 0.0733, 0.1482, 0.05], ["Br", "2i", 0.1875, 0.4795, 0.1039], ["Br", "2i", 0.5013, 0.123, 0.1952], ["Cl", "2i", 0.0346, 0.0965, 0.7564], ["Cl", "2i", 0.07, 0.6148, 0.3844], ["Cl", "2i", 0.3039, 0.9324, 0.44], ["Cl", "2i", 0.3556, 0.5512, 0.8214], ["Cl", "2i", 0.5315, 0.2359, 0.9091], ["Cl", "2i", 0.5227, 0.6495, 0.5603]], "relaxed_in": "r²SCAN+rVV10", "starting_structure": "a calculated one from the Materials Cloud three-dimensional crystals database, as copied in the data set Massive Atomic Diversity"}, "values": {"sites": {"Al": {"Vzz_1e21_V_per_m2": 0.64, "asymmetry": 0.25, "isotope": "27Al", "quadrupole_coupling_size_MHz": 2.26, "highest_NQR_line_MHz": 0.669}, "P1": {"Vzz_1e21_V_per_m2": -4.93, "asymmetry": 0.29}, "P2": {"Vzz_1e21_V_per_m2": -4.75, "asymmetry": 0.31}, "P3": {"Vzz_1e21_V_per_m2": 3.95, "asymmetry": 0.66}, "N1": {"Vzz_1e21_V_per_m2": -8.6, "asymmetry": 0.26, "isotope": "14N", "quadrupole_coupling_size_MHz": 4.25, "highest_NQR_line_MHz": 3.46}, "N2": {"Vzz_1e21_V_per_m2": 6.15, "asymmetry": 0.31, "isotope": "14N", "quadrupole_coupling_size_MHz": 3.04, "highest_NQR_line_MHz": 2.52}, "N3": {"Vzz_1e21_V_per_m2": 6.22, "asymmetry": 0.3, "isotope": "14N", "quadrupole_coupling_size_MHz": 3.07, "highest_NQR_line_MHz": 2.53}, "H": {"Vzz_1e21_V_per_m2": 2.88, "asymmetry": 0.2, "isotope": "2H", "quadrupole_coupling_size_MHz": 0.199, "highest_NQR_line_MHz": 0.159}, "Br1": {"Vzz_1e21_V_per_m2": 28.1, "asymmetry": 0.09, "isotope": "79Br", "quadrupole_coupling_size_MHz": 210, "highest_NQR_line_MHz": 105}, "Br2": {"Vzz_1e21_V_per_m2": 26.6, "asymmetry": 0.1, "isotope": "79Br", "quadrupole_coupling_size_MHz": 199, "highest_NQR_line_MHz": 99.5}, "Br3": {"Vzz_1e21_V_per_m2": 25.4, "asymmetry": 0.3, "isotope": "79Br", "quadrupole_coupling_size_MHz": 189, "highest_NQR_line_MHz": 96.1}, "Br4": {"Vzz_1e21_V_per_m2": 27.7, "asymmetry": 0.11, "isotope": "79Br", "quadrupole_coupling_size_MHz": 207, "highest_NQR_line_MHz": 104}, "Cl1": {"Vzz_1e21_V_per_m2": 30.5, "asymmetry": 0.06, "Vzz_axis": "towards a neighbouring P", "isotope": "35Cl", "quadrupole_coupling_size_MHz": 60.2, "highest_NQR_line_MHz": 30.1}, "Cl2": {"Vzz_1e21_V_per_m2": 29.5, "asymmetry": 0.02, "Vzz_axis": "towards a neighbouring P", "isotope": "35Cl", "quadrupole_coupling_size_MHz": 58.3, "highest_NQR_line_MHz": 29.1}, "Cl3": {"Vzz_1e21_V_per_m2": 29.8, "asymmetry": 0.02, "Vzz_axis": "towards a neighbouring P", "isotope": "35Cl", "quadrupole_coupling_size_MHz": 58.9, "highest_NQR_line_MHz": 29.5}, "Cl4": {"Vzz_1e21_V_per_m2": 30.5, "asymmetry": 0.08, "Vzz_axis": "towards a neighbouring P", "isotope": "35Cl", "quadrupole_coupling_size_MHz": 60.3, "highest_NQR_line_MHz": 30.2}, "Cl5": {"Vzz_1e21_V_per_m2": 30.0, "asymmetry": 0.03, "Vzz_axis": "towards a neighbouring P", "isotope": "35Cl", "quadrupole_coupling_size_MHz": 59.3, "highest_NQR_line_MHz": 29.6}, "Cl6": {"Vzz_1e21_V_per_m2": 29.1, "asymmetry": 0.04, "Vzz_axis": "towards a neighbouring P", "isotope": "35Cl", "quadrupole_coupling_size_MHz": 57.4, "highest_NQR_line_MHz": 28.7}}}, "ground_state": {"method": "r²SCAN+rVV10", "program": "dft", "energy_above_hull_meV_per_atom": 13, "magnetic_order": "none"}, "notes_on_the_results": {"notes": ["By Löwdin's projections, Cl1's p orbital along the axis of Vzz holds 1.37 electrons, and the two across it 1.90 each on average; Cl4's p orbital along the axis of Vzz holds 1.37 electrons, and the two across it 1.90 each on average; Cl5's p orbital along the axis of Vzz holds 1.38 electrons, and the two across it 1.90 each on average. These counts move charge from anions to cations, so they compare only between sites with like neighbours, and to about 0.03 electron. In our tests such counts followed large changes of a gradient, but not always those of about 10%.", "The remaining notes are on the crystal's structure and ground state.", "The crystal's relaxation moved far from the starting structure."]}, "run_times": {"this_property": ["r²SCAN+rVV10 single point with electric field gradients (36 atoms, 60 k-points): 28 s on 16 vCPUs (AMD EPYC).", "r²SCAN+rVV10 single point (36 atoms, 60 k-points): 56 s on 16 vCPUs (Intel Xeon).", "Together these used 22 vCPU-minutes."]}}